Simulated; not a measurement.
{"formula": "Zr2NiIn5", "space_group": "P4_2/mnm", "property": "electric field gradients and quadrupole couplings", "method": {"name": "r²SCAN", "program": "our DFT code", "known_error": "In our tests on 74 crystals, 83 quadrupole couplings of various elements lay typically 10% from the measured ones, and within 25% four times in five, though small ones can be far off."}, "notes": ["The gradients are for atoms at rest. Vzz is the tensor's principal value of largest size. A coupling is the size of eQVzz/h, for the isotope's tabulated quadrupole moment Q (Stone, IAEA, INDC(NDS)-0833, 2021). A site's number counts its element's sites in the structure's order.", "Spin–orbit coupling is left out, which can move the gradients at and beside In. In our tests it moved some heavy elements' by next to nothing, and Bi's in Bi₂Se₃ by over half.", "The gradient at Ni is less sure than the known error says. In our repeats of gradients over 0.3 × 10²¹ V/m² that passed our other checks, our DFT code's and VASP's sizes differed by over a quarter at 17 of 48 sites of Ni and 12 of 44 of Ir, against 4% of all others."], "caution": "Some of these results are doubtful; see the notes after them.", "values": {"sites": {"Zr1": {"Vzz_1e21_V_per_m2": 4.25, "asymmetry": 0.23, "isotope": "91Zr", "quadrupole_coupling_size_MHz": 18.1, "highest_NQR_line_MHz": 5.37}, "Zr2": {"Vzz_1e21_V_per_m2": 5.21, "asymmetry": 0.31, "isotope": "91Zr", "quadrupole_coupling_size_MHz": 22.2, "highest_NQR_line_MHz": 6.53}, "Ni": {"Vzz_1e21_V_per_m2": 3.41, "asymmetry": 0.07, "isotope": "61Ni", "quadrupole_coupling_size_MHz": 13.4, "highest_NQR_line_MHz": 6.68}, "In1": {"Vzz_1e21_V_per_m2": 15.3, "asymmetry": 0.29, "Vzz_axis": "at right angles to c", "isotope": "115In", "quadrupole_coupling_size_MHz": 285, "highest_NQR_line_MHz": 47.1}, "In2": {"Vzz_1e21_V_per_m2": 13.8, "asymmetry": 0.51, "Vzz_axis": "at 66° to its shortest bond (to Ni)", "isotope": "115In", "quadrupole_coupling_size_MHz": 258, "highest_NQR_line_MHz": 42.1}}}, "structure": {"cell": {"a": 10.087, "c": 6.737}, "sites": [["Zr", "4f", 0.1982, 0.1982, 0], ["Zr", "4g", 0.3377, 0.6623, 0], ["Ni", "4f", 0.3859, 0.3859, 0], ["In", "4e", 0, 0, 0.2031], ["In", "16k", 0.0586, 0.7012, 0.2217]], "relaxed_in": "r²SCAN", "starting_structure": "a calculated one from the Materials Project"}, "ground_state": {"method": "r²SCAN", "program": "our DFT code", "energy_above_hull_meV_per_atom": 0, "magnetic_order": "none"}, "notes_on_the_results": {"notes": ["By Löwdin's projections, In1's p orbital along the axis of Vzz holds 0.62 electrons, and the two across it 0.84 each on average; In2's p orbital along the axis of Vzz holds 0.60 electrons, and the two across it 0.80 each on average. These counts move charge from anions to cations, so they compare only between sites with like neighbours, and to about 0.03 electron. In our tests such counts followed large changes of a gradient, but not always those of about 10%.", "At Zr1, Zr2 and Ni, a coarser mesh of k-points may change the gradient by up to a quarter, or by 0.04 × 10²¹ V/m² where it is small."]}, "run_times": {"this_property": ["Our DFT code, r²SCAN single point with electric field gradients, 2 runs (32 atoms): 24 s (72 k-points) and 36 s (144 k-points) on 16 vCPUs (AMD EPYC).", "Our DFT code, r²SCAN single point (32 atoms, 128 k-points): 55 s on 16 vCPUs (AMD EPYC).", "Together these used 31 vCPU-minutes."]}}